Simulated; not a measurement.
{"formula": "Na3Sr3GaP4", "space_group": "P6_3mc", "property": "Pockels effect", "method": {"name": "r²SCAN perturbation theory for χ⁽²⁾, the Raman tensors and the Born charges, and r²SCAN+rVV10 finite displacements for the vibrations at Γ, in a clamped cell at 0 K and at low optical frequency", "program": "The DFT code, with our own scripts for combining those by Veithen, Gonze and Ghosez's formula", "known_error": "In our tests on three crystals whose gaps in r²SCAN are under 1.5 eV, CdSe's r was 0.9 times the measured one, GaAs's 1.4 times, and CuCl's had the wrong sign."}, "notes": ["r is in Voigt's notation, with x along a and z along c. Symmetry gives the entries that aren't listed, and all change sign in the inverted crystal.", "Each largest value is over all polarisations of the light and directions of the field. The field's sense, which isn't given, is the one that makes r positive, and its parts' signs follow that.", "A field E changes the refractive index n by −n³rE/2."], "caution": "The crystal's structure or ground state is in some doubt; see the notes after the results.", "values": {"largest_r_pm_per_V": 2.47, "largest_n3r_pm_per_V": 45.9, "largest_n3r_over_the_permittivity_along_the_field_pm_per_V": 2.97, "of_the_largest_r": {"light_polarised": "along c", "field": "along c", "electrons_part_pm_per_V": 1.62, "ions_part_pm_per_V": 0.85, "clamped_permittivity_along_the_field": 15.4, "vibrations_that_give_most": [{"frequency_cm-1": 105, "part_pm_per_V": 1.09, "kinetic_energy": "49% on Sr, 27% on Ga and 21% on Na"}, {"frequency_cm-1": 262, "part_pm_per_V": -0.9, "kinetic_energy": "89% on P"}, {"frequency_cm-1": 165, "part_pm_per_V": 0.76, "kinetic_energy": "69% on Na, 14% on Ga and 11% on Sr"}]}, "r_pm_per_V": {"r33": -2.47, "r13": 1.93, "r51": 1.68}, "electrons_parts_pm_per_V": {"r33": -1.62, "r13": 1.24, "r51": 1.14}, "ions_parts_pm_per_V": {"r33": -0.85, "r13": 0.69, "r51": 0.54}, "refractive_indices_for_light_polarised": {"across c": 2.539, "along c": 2.649}}, "structure": {"cell": {"a": 9.335, "c": 7.356}, "sites": [["Na", "6c", 0.1342, 0.8658, 0], ["Sr", "6c", 0.4775, 0.5225, 0.3311], ["Ga", "2b", "1/3", "2/3", 0.7061], ["P", "2b", "1/3", "2/3", 0.0445], ["P", "6c", 0.1904, 0.8096, 0.6117]], "relaxed_in": "r²SCAN+rVV10", "starting_structure": "a measured one from the Crystallography Open Database"}, "ground_state": {"method": "r²SCAN+rVV10", "program": "dft", "energy_above_hull_meV_per_atom": 0, "magnetic_order": "none"}, "notes_on_the_results": {"notes": ["The electrons' response keeps r²SCAN's own gap, which is about 1.1 eV on its k-mesh, though a mesh can miss the band edges. The cell is clamped, as above its acoustic resonances, so the part that a piezoelectric strain adds is left out.", "The product n³r is largest for about the same light and field as r.", "The ratio of n³r to the clamped permittivity along the field is largest for about the same light and field as r.", "The remaining notes are on the crystal's structure and ground state.", "At its size, the gap in r²SCAN+rVV10 is typically 20 to 40% too narrow, by our tests, and can be under half the real one."]}, "run_times": {"this_property": ["r²SCAN DFPT Raman tensors and χ⁽²⁾ with their ground state (22 atoms, 3×3×3 k-mesh, 175-point k-mesh for the density and further k-points of its own for the field's response): 13 min on 16 vCPUs (AMD EPYC).", "r²SCAN+rVV10 finite-difference Γ-point phonons with their ground state (22 atoms, 80 k-points): 3.4 min on 16 vCPUs (AMD EPYC).", "r²SCAN DFPT permittivity and Born charges with their ground state (22 atoms, 80 k-points, further k-points of its own for the field's response): 71 s on 16 vCPUs (AMD EPYC).", "Together these used 4.6 vCPU-hours."]}}